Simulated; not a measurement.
{"formula": "Pt4BiP", "space_group": "C2/m", "property": "optical response and colour of a metal", "method": {"name": "r²SCAN", "program": "dft", "known_error": "In our tests on 21 metals, its reflectance near 633 nm missed the measured one by 4 percentage points in the median, but by 19 to 28 in copper, TiN and AuAl₂, and in an earlier test by 38 in VN."}, "notes": ["The spectrum is that of independent particles, without local fields or spin–orbit coupling. The free electrons' damping isn't calculated, but taken as 0.1 eV. The transitions between bands are smeared by 0.1 eV, and their lifetimes, which would smooth peaks and dips, are left out.", "A reflectance is a flat surface's at normal incidence, and the colour is that of its mirror reflection in daylight. They and ε are means over polarisations. The film is free-standing and has that mean ε, and the sunlight is AM1.5G. The sphere is far smaller than the wavelength, and a value for a range is a mean over photon energy.", "The lowest plasmon is taken as the first energy at which ε₁ rises through zero with an ε₂ under 2, or under 5 if that zero is sharp. The strongest peak of energy loss can lie far higher. Over 8 eV ε₁ often grazes zero, so the plasmon can be many eV wide, and another zero could have counted. Its energy hasn't been tested against measurement."], "values": {"unscreened_plasma_energy_of_free_electrons_eV": 3.18, "least_unscreened_plasma_energy_over_polarisations_eV": 2.75, "polarisation_of_plasmon_and_onset": "in the direction in which the crystal conducts best", "lowest_plasmon_eV": 17.25, "interband_onset_eV": null, "reflectance_percent": {"450 nm": 52, "550 nm": 54, "633 nm": 56, "650 nm": 56}, "permittivity_at_633_nm": {"ε1": 0.48, "ε2": 23}, "interband_ε2": {"0.5 eV": 67, "0.75 eV": 43, "1 eV": 39, "1.25 eV": 37, "1.5 eV": 32, "2 eV": 22, "3 eV": 15, "5 eV": 10}, "colour_CIELAB": {"L*": 78, "a*": 0, "b*": 2, "C*": 2}, "sunlight_absorbed_by_an_opaque_piece_percent": 42, "daylight_through_a_10_nm_film_percent": 20, "width_of_hyperbolic_range_eV": 0.0, "absorption_of_a_small_sphere_in_water_um2_per_um3": {"400 to 700 nm": 13, "700 to 1350 nm": 4.1}, "mean_interband_ε2_from_800_to_2500_nm": 41}, "structure": {"cell": {"a": 10.467, "b": 5.771, "c": 7.654, "beta": 113.67}, "sites": [["Pt", "4g", 0, 0.2434, 0], ["Pt", "4i", 0.2536, 0, 0.247], ["Pt", "8j", 0.1024, 0.2408, 0.4148], ["Bi", "4i", 0.1802, 0, 0.7828], ["P", "4i", 0.4541, 0, 0.2058]], "relaxed_in": "r²SCAN", "starting_structure": "a calculated one from the Alexandria database"}, "ground_state": {"method": "r²SCAN", "program": "dft", "energy_above_hull_meV_per_atom": 75, "magnetic_order": "none"}, "notes_on_the_results": {"notes": ["The free electrons' plasma energy is 3.18 eV (3.5 at 7° from a, 3.3 nearly perpendicular to the ab plane and 2.7 along b). The plasmon is given for light polarised in the direction in which the crystal conducts best. That polarisation's ε₁ first rises through zero at 0.83 eV, but with an ε₂ of 37 that is too damped to count as a plasmon. The lowest zero that is sharp, or has little loss, is the plasmon at 17.25 eV.", "For light polarised in the direction in which the crystal conducts best, the ε₂ of the transitions between bands is already over 1 at 0.3 eV, the lowest energy that is looked at, so no onset is given. A clear window, in which it stays under 1 just above the plasmon, is looked for only where the plasmon lies under 5 eV.", "At 633 nm, by axis, ε is −1.1 + 21i at 8° from c, −0.18 + 21i nearly perpendicular to the bc plane and 2.7 + 27i along b. Depending on the polarisation, the reflectance runs from 54 to 57%, a contrast of 2 points by the unrounded values.", "The absorption of a small sphere of it in water has no strong, clear peak between 0.5 and 5 eV, but rises to 51 μm² per μm³ by 5 eV. The sphere's plasmon needs ε₁ near −3.5 and a small ε₂.", "From 0.56 eV to 2.14 eV, ε₁ is negative for one polarisation and positive for another, and that is the widest of several such stretches. But to count as hyperbolic it has to be larger in size than ε₂ in both, and no such range is 0.05 eV wide. Within that stretch it comes nearest at 0.73 eV, where ε is −20 + 59i at 17° from c and 13 + 36i along b."]}, "run_times": {"this_property": ["r²SCAN single point with independent-particle optics (12 atoms, 300 k-points, 197 bands, k·p interpolation between the k-points): 67 s on 16 vCPUs (Intel Xeon)."]}}